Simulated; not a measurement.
{"material": "amorphous Ge₀.₇Zr₀.₃O₂ on monolayer WS₂", "family": "amorphous insulators on monolayer channels", "design": {"channel": "WS2", "host": "Ge", "guest": "Zr", "share": 0.3, "nitrogen": 0}, "what": "one periodic stack of amorphous Ge₀.₇Zr₀.₃O₂ and monolayer WS₂, with two interfaces", "formula": "W12Zr12Ge28H8O84S24", "method": "A stack is periodic, with one perfect trigonal prismatic sheet of 12 formula units between the two faces of a film of the insulator. The film was melted and quenched alone by the learned potential PET-MAD, with every mass set to 25 u, and four hydrogens on each face, which extra anions balance (two H₂O in an oxide). Restraints kept it within 21 Å, the anions apart, and each hydrogen on an anion near its face. That potential, with D3's dispersion, laid the sheet on the film and set the stack's height. Then r²SCAN+rVV10 relaxed its atoms for up to about eight steps at Γ, and r²SCAN at one other k-point lined up the sheet and the film's middle by the potentials at their atoms. The insulator's edges are medians over 6 cells of the glass alone, which PET-MAD quenched and r²SCAN relaxed. They are from PBE0 with 1/ε∞ of exact exchange, in one snapshot of PET-MAD's zero-point and 300 K vibrations. The sheet is cut from the 2H crystal, as r²SCAN+rVV10 relaxes that. Its edges are the free sheet's in HSE06, each moved as spin–orbit coupling moves r²SCAN's. The code is our DFT code, but for the crystal, the spin–orbit shifts and the glass's ε∞, which are VASP's.", "check_against_measurements": {"summary": "This method failed its check, against 20 barriers for holes by photoemission on MoS₂ and WS₂ of one or more layers. A change of insulator was 1.31 eV off (root mean square), where 0.5 was allowed and predicting no change gives 1.28. The values were 1.0 eV off, and the worst, one each of TiO₂ and ZnO, 2.5 eV. Three changes of channel on silica were 0.95 eV off, against 0.57. Six conduction edges by internal photoemission were from 0.4 eV too low to 1.4 eV too high. These figures are from before hydrogen was tethered to the anions in the melt. The channel's gap, which the barrier for electrons subtracts, is unchecked, as are the density, the permittivity and the bonds.", "properties": {}}, "caveats": ["The barriers rest on the dipoles of the film's faces, which the potential and the assumed amount of hydrogen set, and the standard errors leave that out. The potential feels no long-range field, and nothing keeps a film unpolarised. So a stack's barriers are for the film's middle, between faces whose own can differ by 2 eV. An insulator that is grown on a sheet may meet it quite differently, and its screening of the sheet's gap isn't included.", "A stack has a gap if r²SCAN gives it over 0.3 eV at its one k-point. The others are averaged in, and the mean is unsound if they are the majority.", "By our own rule, a cell is partly crystallised if its cations' strongest Bragg peak is over half a perfect crystal's. Glassy ones have 0.15 to 0.4 of it, and some lie between.", "The hybrid's gaps of these glasses can miss those of real films by about 2 eV either way. Silica's is 9.9 eV against a measured 8.9 (Afanas'ev and Stesmans, 2000).", "The quick quench leaves defects in some films, such as molecules of water, or silicon with under four anions."], "this_stack": {"electron_barrier_ev": 0.339, "hole_barrier_ev": 3.912, "r2scan_gap_at_one_k_point_ev": 2.039}, "mean_of_all_stacks": {"electron_barrier_ev": 0.662, "hole_barrier_ev": 3.59, "percent_with_a_gap": 100.0}, "partly_crystallised": false, "strongest_bragg_peak_of_the_cations": 0.238, "closest_pair_across_without_hydrogen": {"atoms": "S–O", "angstrom": 2.88}, "hydrogens_on_no_anion": 0, "quench_ps": 13.8, "structure_from_learned_potential": {"lattice_angstrom": [[10.97, 0.0, 0.0], [-5.485, 9.5, 0.0], [0.0, 0.0, 26.285]], "sites_fractional": [["W", 0.1441, 0.6815, 0.0584], ["S", 0.8128, 0.3495, 0.9992], ["S", 0.8095, 0.3481, 0.1182], ["W", 0.3122, 0.0159, 0.0575], ["S", 0.9774, 0.6809, 0.9989], ["S", 0.9776, 0.6816, 0.1179], ["W", 0.1449, 0.183, 0.0584], ["S", 0.8115, 0.848, 0.9991], ["S", 0.8103, 0.8473, 0.1175], ["W", 0.3109, 0.515, 0.058], ["S", 0.9789, 0.1841, 0.0002], ["S", 0.9776, 0.1814, 0.1182], ["W", 0.4781, 0.8483, 0.0574], ["S", 0.1429, 0.5147, 0.9995], ["S", 0.1453, 0.5159, 0.118], ["W", 0.4767, 0.3474, 0.0573], ["S", 0.1438, 0.0155, 0.999], ["S", 0.1444, 0.0151, 0.1168], ["W", 0.6439, 0.6811, 0.0576], ["S", 0.3096, 0.3482, 0.9983], ["S", 0.3118, 0.3491, 0.1175], ["W", 0.8114, 0.0149, 0.0582], ["S", 0.4773, 0.681, 0.9979], ["S", 0.4783, 0.6825, 0.1168], ["W", 0.6445, 0.1821, 0.0577], ["S", 0.3104, 0.8478, 0.9982], ["S", 0.3123, 0.85, 0.1167], ["W", 0.8107, 0.5146, 0.0585], ["S", 0.478, 0.1813, 0.9978], ["S", 0.4783, 0.1824, 0.1168], ["W", 0.9769, 0.847, 0.0582], ["S", 0.6452, 0.5148, 0.9982], ["S", 0.6421, 0.5142, 0.1167], ["W", 0.9777, 0.3491, 0.0592], ["S", 0.6458, 0.0157, 0.9983], ["S", 0.6439, 0.015, 0.117], ["O", 0.7001, 0.8714, 0.8912], ["O", 0.4636, 0.7975, 0.4255], ["O", 0.9585, 0.0299, 0.9121], ["O", 0.1482, 0.2422, 0.4012], ["Ge", 0.6947, 0.436, 0.8426], ["O", 0.2001, 0.4487, 0.8951], ["O", 0.1877, 0.4157, 0.6937], ["O", 0.6601, 0.5038, 0.3323], ["Ge", 0.9386, 0.4768, 0.3989], ["Ge", 0.5024, 0.1125, 0.6799], ["Zr", 0.0903, 0.0134, 0.8666], ["O", 0.3462, 0.0666, 0.6488], ["Ge", 0.5454, 0.3785, 0.7268], ["Zr", 0.0611, 0.1163, 0.3453], ["O", 0.5939, 0.055, 0.6428], ["O", 0.5798, 0.9853, 0.3519], ["O", 0.8075, 0.7721, 0.5815], ["O", 0.3751, 0.233, 0.556], ["O", 0.9768, 0.0833, 0.5682], ["O", 0.9385, 0.049, 0.8176], ["O", 0.831, 0.9129, 0.4843], ["O", 0.5496, 0.3609, 0.7952], ["O", 0.7086, 0.081, 0.8339], ["O", 0.7527, 0.0227, 0.7319], ["O", 0.2072, 0.0901, 0.3101], ["Zr", 0.1301, 0.8381, 0.4334], ["Zr", 0.6236, 0.4596, 0.4049], ["O", 0.6747, 0.7665, 0.783], ["O", 0.994, 0.9086, 0.4019], ["O", 0.7093, 0.0964, 0.4431], ["O", 0.2388, 0.0291, 0.4721], ["Ge", 0.1141, 0.4378, 0.7542], ["Zr", 0.612, 0.6981, 0.8516], ["O", 0.2904, 0.8989, 0.3847], ["O", 0.2078, 0.3574, 0.787], ["O", 0.4386, 0.6286, 0.5127], ["Ge", 0.2031, 0.2616, 0.6958], ["O", 0.865, 0.0861, 0.3539], ["Ge", 0.8817, 0.1722, 0.5783], ["O", 0.5329, 0.6575, 0.258], ["Ge", 0.4468, 0.7517, 0.2614], ["Ge", 0.8363, 0.9162, 0.5496], ["O", 0.7493, 0.5481, 0.2238], ["O", 0.0486, 0.1171, 0.7177], ["Ge", 0.5536, 0.9981, 0.5786], ["Ge", 0.9336, 0.5479, 0.5104], ["Ge", 0.3546, 0.7384, 0.7969], ["O", 0.3076, 0.0256, 0.2189], ["Ge", 0.3503, 0.1435, 0.27], ["O", 0.3083, 0.6867, 0.2172], ["O", 0.6117, 0.2942, 0.6896], ["O", 0.4533, 0.7887, 0.7396], ["O", 0.443, 0.0487, 0.7407], ["O", 0.9384, 0.2821, 0.6303], ["Ge", 0.263, 0.1109, 0.6028], ["O", 0.6635, 0.7951, 0.6718], ["O", 0.109, 0.8534, 0.8881], ["O", 0.611, 0.5471, 0.7108], ["Ge", 0.8237, 0.8164, 0.43], ["O", 0.8289, 0.4056, 0.8187], ["O", 0.2378, 0.5234, 0.435], ["O", 0.4488, 0.4747, 0.8649], ["Ge", 0.4045, 0.8414, 0.3711], ["O", 0.1836, 0.592, 0.7895], ["O", 0.9468, 0.289, 0.7636], ["O", 0.2437, 0.484, 0.5926], ["O", 0.5629, 0.1204, 0.5351], ["O", 0.752, 0.3701, 0.4052], ["O", 0.4302, 0.7007, 0.8461], ["Ge", 0.9536, 0.3188, 0.2939], ["O", 0.5458, 0.5208, 0.6025], ["Zr", 0.3881, 0.4621, 0.5586], ["O", 0.992, 0.4448, 0.2459], ["O", 0.5199, 0.2731, 0.4565], ["O", 0.0395, 0.526, 0.7052], ["O", 0.8929, 0.6667, 0.6698], ["O", 0.2268, 0.0672, 0.7984], ["O", 0.1635, 0.7131, 0.638], ["O", 0.0362, 0.5623, 0.5647], ["Zr", 0.7081, 0.2531, 0.4835], ["O", 0.7698, 0.2176, 0.2812], ["Ge", 0.9188, 0.1177, 0.7585], ["O", 0.9675, 0.4507, 0.4633], ["O", 0.4374, 0.4479, 0.3939], ["O", 0.702, 0.8352, 0.3932], ["Zr", 0.186, 0.7873, 0.5623], ["O", 0.248, 0.1994, 0.8811], ["Ge", 0.7696, 0.251, 0.8577], ["O", 0.3553, 0.2821, 0.7285], ["Ge", 0.6338, 0.84, 0.7318], ["O", 0.8579, 0.2581, 0.5295], ["O", 0.7176, 0.991, 0.5725], ["O", 0.0573, 0.2405, 0.2895], ["Ge", 0.2751, 0.9554, 0.7685], ["O", 0.4264, 0.3196, 0.2526], ["O", 0.7548, 0.4461, 0.5161], ["O", 0.1309, 0.836, 0.732], ["Ge", 0.3595, 0.1968, 0.4887], ["O", 0.9958, 0.402, 0.3538], ["O", 0.8891, 0.2301, 0.8973], ["Ge", 0.7239, 0.0048, 0.394], ["O", 0.7503, 0.638, 0.439], ["Zr", 0.5882, 0.5095, 0.2661], ["O", 0.5578, 0.9348, 0.2489], ["O", 0.0162, 0.6573, 0.3942], ["O", 0.7325, 0.6003, 0.8589], ["O", 0.2241, 0.233, 0.6314], ["O", 0.3604, 0.7259, 0.3206], ["O", 0.2431, 0.7498, 0.4871], ["Ge", 0.3479, 0.677, 0.4707], ["O", 0.0136, 0.7338, 0.5017], ["Ge", 0.6059, 0.0756, 0.2907], ["O", 0.3906, 0.8506, 0.5738], ["Zr", 0.7114, 0.6569, 0.6455], ["O", 0.3086, 0.8639, 0.8159], ["O", 0.6446, 0.293, 0.8863], ["Ge", 0.2831, 0.3949, 0.4258], ["O", 0.3105, 0.3348, 0.4864], ["Ge", 0.0526, 0.6932, 0.6908], ["Ge", 0.8292, 0.0459, 0.875], ["Zr", 0.0916, 0.4838, 0.6301], ["O", 0.4848, 0.1291, 0.3014], ["Zr", 0.3311, 0.2992, 0.8178], ["O", 0.1521, 0.9476, 0.5774], ["H", 0.2894, 0.7609, 0.2077], ["H", 0.0922, 0.5092, 0.2424], ["H", 0.247, 0.0341, 0.1942], ["H", 0.823, 0.5254, 0.2276], ["H", 0.173, 0.8251, 0.8746], ["H", 0.1062, 0.3668, 0.8959], ["H", 0.3677, 0.4707, 0.883], ["H", 0.1973, 0.5106, 0.8696]]}, "structure_after_r2scan": {"lattice_angstrom": [[10.97, 0.0, 0.0], [-5.485, 9.5, 0.0], [0.0, 0.0, 26.285]], "sites_fractional": [["W", 0.1549, 0.6968, 0.0578], ["S", 0.8228, 0.3648, 0.9986], ["S", 0.8211, 0.3636, 0.1182], ["W", 0.3227, 0.0305, 0.0579], ["S", 0.9876, 0.6964, 0.9984], ["S", 0.989, 0.6968, 0.1181], ["W", 0.1556, 0.1981, 0.0584], ["S", 0.8224, 0.8632, 0.9988], ["S", 0.8216, 0.8634, 0.118], ["W", 0.322, 0.5307, 0.0579], ["S", 0.99, 0.1991, 0.9994], ["S", 0.9886, 0.1973, 0.1184], ["W", 0.4894, 0.8639, 0.0573], ["S", 0.1543, 0.5298, 0.9983], ["S", 0.1557, 0.531, 0.1178], ["W", 0.488, 0.3635, 0.0578], ["S", 0.1554, 0.0308, 0.9987], ["S", 0.1554, 0.0304, 0.1176], ["W", 0.6553, 0.6972, 0.0579], ["S", 0.3215, 0.3637, 0.9981], ["S", 0.3227, 0.3649, 0.1179], ["W", 0.8228, 0.0308, 0.0581], ["S", 0.4889, 0.6966, 0.9976], ["S", 0.4891, 0.6979, 0.1173], ["W", 0.6556, 0.1976, 0.0578], ["S", 0.3217, 0.8637, 0.9978], ["S", 0.3229, 0.8629, 0.1169], ["W", 0.8217, 0.5304, 0.0584], ["S", 0.4885, 0.1969, 0.9981], ["S", 0.4891, 0.1976, 0.1175], ["W", 0.9882, 0.863, 0.0583], ["S", 0.6553, 0.5302, 0.9982], ["S", 0.6536, 0.5301, 0.1175], ["W", 0.9885, 0.3642, 0.0587], ["S", 0.6568, 0.0317, 0.9979], ["S", 0.6552, 0.0304, 0.1174], ["O", 0.703, 0.8782, 0.89], ["O", 0.4632, 0.7874, 0.4336], ["O", 0.9633, 0.0397, 0.9089], ["O", 0.169, 0.2399, 0.3974], ["Ge", 0.6896, 0.4372, 0.8429], ["O", 0.1813, 0.4147, 0.8742], ["O", 0.1808, 0.4273, 0.6877], ["O", 0.6455, 0.4858, 0.3347], ["Ge", 0.9374, 0.468, 0.4003], ["Ge", 0.5, 0.1127, 0.6791], ["Zr", 0.0895, 0.0154, 0.8647], ["O", 0.3402, 0.0598, 0.6491], ["Ge", 0.5468, 0.3784, 0.7267], ["Zr", 0.0696, 0.1112, 0.3433], ["O", 0.5896, 0.0578, 0.6392], ["O", 0.5873, 0.9816, 0.3577], ["O", 0.7863, 0.7636, 0.5785], ["O", 0.3707, 0.2253, 0.5591], ["O", 0.9635, 0.0818, 0.5741], ["O", 0.939, 0.0553, 0.8146], ["O", 0.8591, 0.9256, 0.4854], ["O", 0.5447, 0.3581, 0.7951], ["O", 0.708, 0.0841, 0.8312], ["O", 0.7471, 0.025, 0.7292], ["O", 0.207, 0.0719, 0.3086], ["Zr", 0.1352, 0.8318, 0.4316], ["Zr", 0.6256, 0.4593, 0.4081], ["O", 0.6738, 0.772, 0.7819], ["O", 0.0036, 0.9072, 0.4014], ["O", 0.7271, 0.1024, 0.4467], ["O", 0.2448, 0.0142, 0.4768], ["Ge", 0.1025, 0.4427, 0.7478], ["Zr", 0.6109, 0.7051, 0.8511], ["O", 0.2963, 0.8829, 0.3849], ["O", 0.2023, 0.3445, 0.7702], ["O", 0.4218, 0.6086, 0.518], ["Ge", 0.2022, 0.2755, 0.7011], ["O", 0.8748, 0.0822, 0.356], ["Ge", 0.8644, 0.1671, 0.5833], ["O", 0.5376, 0.6398, 0.2569], ["Ge", 0.4561, 0.7373, 0.2649], ["Ge", 0.8318, 0.9172, 0.5501], ["O", 0.7578, 0.522, 0.2293], ["O", 0.0384, 0.1209, 0.711], ["Ge", 0.5417, 0.9944, 0.5761], ["Ge", 0.9224, 0.5525, 0.509], ["Ge", 0.3506, 0.739, 0.796], ["O", 0.311, 0.0013, 0.2197], ["Ge", 0.3517, 0.1221, 0.2693], ["O", 0.3079, 0.6789, 0.2257], ["O", 0.6117, 0.2937, 0.6887], ["O", 0.4466, 0.7857, 0.7382], ["O", 0.4418, 0.0463, 0.7398], ["O", 0.9177, 0.2777, 0.635], ["Ge", 0.2529, 0.1106, 0.6071], ["O", 0.653, 0.7929, 0.6712], ["O", 0.0957, 0.8472, 0.8831], ["O", 0.6191, 0.5495, 0.7128], ["Ge", 0.8365, 0.8196, 0.4319], ["O", 0.8247, 0.4089, 0.8189], ["O", 0.2263, 0.5093, 0.4389], ["O", 0.443, 0.4824, 0.8581], ["Ge", 0.4162, 0.829, 0.3758], ["O", 0.1843, 0.5838, 0.7893], ["O", 0.9412, 0.2917, 0.7618], ["O", 0.2072, 0.4631, 0.5861], ["O", 0.5498, 0.1141, 0.5316], ["O", 0.7502, 0.3631, 0.4059], ["O", 0.4321, 0.7148, 0.8464], ["Ge", 0.9559, 0.3119, 0.2963], ["O", 0.5242, 0.5115, 0.6076], ["Zr", 0.3639, 0.4387, 0.5637], ["O", 0.9918, 0.4432, 0.2509], ["O", 0.5149, 0.2673, 0.4571], ["O", 0.0262, 0.5296, 0.7046], ["O", 0.8884, 0.6727, 0.6653], ["O", 0.2229, 0.0702, 0.7945], ["O", 0.158, 0.7135, 0.6367], ["O", 0.0158, 0.5688, 0.5658], ["Zr", 0.7063, 0.2529, 0.4838], ["O", 0.7719, 0.209, 0.2849], ["Ge", 0.915, 0.1201, 0.7554], ["O", 0.9592, 0.4472, 0.4663], ["O", 0.4493, 0.4673, 0.4053], ["O", 0.7077, 0.8363, 0.3989], ["Zr", 0.1746, 0.7901, 0.5617], ["O", 0.2534, 0.201, 0.8777], ["Ge", 0.7628, 0.2509, 0.8568], ["O", 0.3595, 0.2803, 0.7255], ["Ge", 0.6286, 0.8429, 0.7313], ["O", 0.8453, 0.2624, 0.5365], ["O", 0.7047, 0.9855, 0.5693], ["O", 0.0621, 0.237, 0.2895], ["Ge", 0.2711, 0.9575, 0.7659], ["O", 0.4285, 0.2985, 0.2527], ["O", 0.7426, 0.4477, 0.5122], ["O", 0.1255, 0.8418, 0.7288], ["Ge", 0.3585, 0.1861, 0.492], ["O", 0.9945, 0.387, 0.3579], ["O", 0.8818, 0.2312, 0.8968], ["Ge", 0.737, 0.0082, 0.3975], ["O", 0.7651, 0.6412, 0.4381], ["Zr", 0.5906, 0.4895, 0.2649], ["O", 0.5745, 0.9202, 0.2545], ["O", 0.0186, 0.6484, 0.3941], ["O", 0.726, 0.6021, 0.8576], ["O", 0.2301, 0.2453, 0.6338], ["O", 0.3859, 0.7108, 0.3274], ["O", 0.2292, 0.7342, 0.4886], ["Ge", 0.3369, 0.6621, 0.4754], ["O", 0.0083, 0.7382, 0.4995], ["Ge", 0.6108, 0.0619, 0.2939], ["O", 0.3788, 0.8476, 0.5724], ["Zr", 0.6992, 0.6545, 0.6451], ["O", 0.2965, 0.8595, 0.8127], ["O", 0.6361, 0.2911, 0.8849], ["Ge", 0.2833, 0.3892, 0.4299], ["O", 0.2962, 0.315, 0.4896], ["Ge", 0.0459, 0.6986, 0.6882], ["Ge", 0.8302, 0.0521, 0.8731], ["Zr", 0.0717, 0.4789, 0.6276], ["O", 0.4822, 0.1058, 0.3027], ["Zr", 0.3277, 0.3014, 0.8153], ["O", 0.1381, 0.9481, 0.5809], ["H", 0.3052, 0.7572, 0.2097], ["H", 0.0916, 0.5086, 0.2459], ["H", 0.2485, 0.0058, 0.1945], ["H", 0.8337, 0.5011, 0.2308], ["H", 0.1631, 0.8194, 0.8732], ["H", 0.0957, 0.3484, 0.8918], ["H", 0.3638, 0.4785, 0.8774], ["H", 0.1617, 0.4808, 0.8568]]}, "definitions": "The barrier for holes is the channel's valence edge less the insulator's, and that for electrons is the insulator's conduction edge less the channel's. By our own rule, the glass's valence edge passes over one filled level for every 20 anions, which in oxides usually puts it 0.2 to 0.7 eV under the highest, and with nitrogen can put it further. Its conduction edge passes over up to as many empty levels that are spread over fewer than ten atoms.", "run_times": ["r²SCAN and HSE06 on the channel in our DFT code, 2 runs (3 to 12 atoms): 22 to 28 s each on 16 vCPUs (AMD EPYC, Intel Xeon).", "melt, quench and vibrations of the glass with PET-MAD, 6 runs (111 atoms): 2,036 to 2,471 s each on 4 vCPUs (AMD EPYC).", "r²SCAN relaxation of the glass in our DFT code, 6 runs (111 atoms): 193 to 718 s each on 16 vCPUs (AMD EPYC, Intel Xeon).", "levels of the glass in our DFT code, once with HSE06 and twice with dielectric-dependent PBE0, 6 runs (111 atoms): 294 to 1,999 s each on 16 vCPUs (AMD EPYC, Intel Xeon).", "melt and quench of the film with PET-MAD, 16 runs (132 atoms): 1,070 to 3,386 s each on 4 vCPUs (AMD EPYC, Intel Xeon).", "relaxation of the sheet on the film with PET-MAD and D3, 16 runs (168 atoms): 428 to 633 s each on 4 vCPUs (AMD EPYC).", "r²SCAN+rVV10 relaxation of the stack in our DFT code, 16 runs (168 atoms): 68 to 297 s each on 16 vCPUs (AMD EPYC, Intel Xeon)."]}